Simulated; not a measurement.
{"formula": "Pa3PuN7", "space_group": "Cmcm", "property": "Bader charges", "method": {"name": "r²SCAN, with Bader's analysis of the density", "program": "our DFT code", "known_error": "In our tests on over 100 crystals, our DFT code's and VASP's mean charges of an element differed by 0.01 e in the median, and by about 0.3 e at most, in perchlorates, where our DFT code's match a calculation with all the electrons."}, "notes": ["Sites are numbered by element in the order of the structure's list, and are given only where an element's atoms differ by 0.05 e or more.", "A range is over the atoms of one site, which the magnetic order or its distortion makes unlike.", "A Bader charge is not an oxidation state: in a salt it's usually smaller, and in an alloy it also counts how the atoms share the space.", "Our own script averages the atoms' charges, and gives any maximum of the density on a bond between two like atoms of a non-metal or metalloid to those atoms.", "The values leave out spin–orbit coupling.", "The remaining notes are on the crystal's structure and ground state.", "Few compounds of Pa have been made, so a missing competing phase is likelier than usual.", "A partly filled 5f shell has several states in r²SCAN, and a calculation can end in one that is up to 0.1 eV per atom above the lowest, with another gap and another ranking of the magnetic orders.", "r²SCAN puts the filled 5f levels of plutonium too high and the empty ones too low, so the real gap may be much wider than r²SCAN's.", "r²SCAN can choose the wrong magnetic order, or give one to a crystal that really has none."], "caution": "The crystal's structure or ground state is in some doubt; see the notes after the results.", "structure": {"cell": {"a": 7.571, "b": 10.735, "c": 7.608}, "sites": [["Pa", "4a", 0, 0, 0], ["Pa", "8g", 0.2341, 0.2618, 0.25], ["Pu", "4b", 0, 0.5, 0], ["N", "4c", 0, 0.1345, 0.25], ["N", "4c", 0, 0.4054, 0.25], ["N", "4c", 0, 0.8711, 0.25], ["N", "16h", 0.2194, 0.3758, 0.5241]], "relaxed_in": "r²SCAN", "starting_structure": "a calculated one from the Alexandria database"}, "values": {"mean_charges_e": {"Pa": 2.63, "Pu": 2.22, "N": -1.44}, "charges_of_unlike_sites_e": {"N1": -1.5, "N2": -1.37, "N3": -1.59, "N4": {"from": -1.44, "to": -1.39}}, "mean_basin_volumes_Å3": {"Pa": 16.2, "Pu": 15.1, "N": 13.0}}, "ground_state": {"method": "r²SCAN", "program": "our DFT code", "energy_above_hull_meV_per_atom": 36, "magnetic_order": "antiferromagnetic"}, "notes_on_the_results": {"notes": ["The remaining notes are on the crystal's structure and ground state.", "The ground state's moments on plutonium are the spins alone, without the orbital moments that spin–orbit coupling brings. The real moments on plutonium, and their order, may be quite different, or they may vanish.", "In its magnetic order, a distortion strains the crystal by up to 0.7% and shifts atoms by up to 0.07 Å, which is averaged out in the structure that is given.", "The ground state's band edges weren't searched for again with spin–orbit coupling, so its gap with that may be too wide."]}, "run_times": {"this_property": ["Our DFT code, r²SCAN single point with Bader charges (44 atoms, 90 k-points, spin-polarised): 4.2 min on 16 vCPUs (Intel Xeon)."]}}